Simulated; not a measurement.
{"reaction": "MoCl(NH2)4 → MoCl(NH2)3 + NH2", "what": "Loss of NH2 from tetraamidochloromolybdenum as a radical, in the gas", "ligands": {"NH2": "amido"}, "about": "Each species is calculated as one uncharged molecule in vacuum, in its lowest form found, whatever its form in a real solid, liquid or vapour. Molecules are chosen to fill series, and some have never been made.", "series": ["Loss of X from MoClX4 as a radical, in the gas", "Loss of NH2 from Mo(NH2)ₙCl₅₋ₙ as a radical, in the gas"], "method": {"program": "The DFT code, in Gaussian basis sets, with all electrons and scalar relativity (X2C).", "structures": "Shapes, conformers and spins were searched with the learned potential OrbMol-v2. The lowest few of each spin were then relaxed in PBE0-D3(BJ), which also gave the harmonic vibrations. That used x2c-TZVPPall on C and H, and the energies' basis on other atoms.", "energies": "Single points on those structures, each with a search for lower electronic states, in x2c-TZVPPall (quadruple zeta from K on) with added diffuse functions, and with no counterpoise correction. Open shells are unrestricted, and so is a singlet where that lowers it. Each species has the spin that is lowest in ωB97M-V, which is the main method. ωB97M(2) is a double hybrid. Its second-order term can fail badly for a partly filled d shell, above all in the first row.", "CCSD(T)": "On restricted Hartree–Fock orbitals, in x2c-TZVPPall, plus MP2's change on going to x2c-QZVPPall with added diffuse functions. Hf to Hg instead have cc-pwCVTZ-PP and cc-pwCVQZ-PP, with core potentials. The valence is correlated, with any shells just under it, and the rest is frozen. It isn't extrapolated to a complete basis.", "thermal_terms": "An ideal gas at 1 bar, of rigid rotors with PBE0-D3(BJ)'s unscaled harmonic vibrations. The entropy of modes under about 100 cm⁻¹ is damped by Grimme's formula. Only one conformer counts, so entropies and free energies of floppy molecules are rough. All the methods share these terms, and the spin–orbit shift.", "charges_and_bond_orders": "Intrinsic charges and spin populations come from the DFT code's own form of intrinsic atomic orbitals, and bond orders are Wiberg–Mayer indices in similar orbitals.", "spin_orbit_coupling": "Its shift is that of self-consistent two-component PBE0, in a triple-zeta basis with spin–orbit core potentials on heavy atoms. A light degenerate radical has its first-order lowering instead, and a free F, Cl or Br atom has its hydride's shift plus that lowering (an atom's from the DFT code's built-in PBE atom)."}, "check_against_measurements": "This reaction counts as unchecked, as the check had too few cases like it. On 30 measured transition metals' bond enthalpies (nearly all to F, Cl or methyl, and none of them to Zr or Hf), ωB97M-V is off by a mean of 18 kJ/mol (4.8%), and passes the marks that were set beforehand.", "check_of_the_search": "Of 139 random reactions that were searched again, with 2.5 times the effort and other random starts, 0 of 263 species and 2 of 32 saddles came out over 4 kJ/mol lower. The largest fall in a barrier was 41 kJ/mol (13%). The reaction enthalpies moved by a mean of 0.1 kJ/mol (0.04%). That leaves out 1 whose repeat hadn't ended.", "doubts": ["Some of these results are doubtful; see the notes after them."], "products_less_reactants": {"enthalpy_at_298_K_kJ_per_mol": {"ωB97M-V": 254.1, "PBE0-D3(BJ)": 258.1, "r²SCAN-D4": 268.4, "ωB97M(2)": 272.4, "CCSD(T)": 268.6}, "agreement": "The 5 values agree on its sign. They span 18 kJ/mol, or 7% of ωB97M-V's.", "its_parts_kJ_per_mol": {"ωB97M-V electronic energy": 269.1, "spin–orbit shift": -0.2, "PBE0-D3(BJ) zero-point energy": -20.4, "heating to 298 K": 5.5}, "PBE0-D3(BJ)_entropy_at_298_K_J_per_mol_K": 173, "ωB97M-V_Gibbs_energy_at_1_bar_kJ_per_mol": {"298 K": 203, "500 K": 168, "700 K": 133}, "D3(BJ)_dispersion's_part_of_PBE0's_value_kJ_per_mol": 9.9}, "the_broken_bond_in_PBE0-D3(BJ)": {"ligand": "NH2", "distances_Å": {"Mo–N": 1.946}, "bond_order": 1.0, "relaxed_force_constant_N_per_m": 299, "ligand's_intrinsic_charge_e": -0.27, "ligand's_Bader_charge_e": -0.43, "electronic_energy_to_part_the_unrelaxed_fragments_kJ_per_mol": 335, "their_relaxation_afterwards_kJ_per_mol": {"the rest": -59, "the ligand": -3}}, "ceilings_on_the_rate": {"method": "A rough ceiling, as no path was searched: the equilibrium constant, times the rate at which the two products would rejoin if every collision of hard spheres 5 Å across did so, and at most kT/h. A barrier to rejoining, a change of spin or the need to line up makes the real rate lower, perhaps by powers of ten. It's the forward rate alone, in the high-pressure limit, so a small molecule at a reactor's pressure can be far slower, and a surface far faster. The rates aren't checked against measurements, and an error of 10 kJ/mol changes one 8-fold at 300 °C. The methods share their entropies, whose error can be tenfold too, and isn't in the spread.", "200 °C": {"log10_of_the_rate_per_s": {"ωB97M-V": -9.0, "PBE0-D3(BJ)": -9.5, "r²SCAN-D4": -10.6, "ωB97M(2)": -11.0, "CCSD(T)": -10.6}, "spread_across_methods_in_powers_of_ten": 2.0, "in_ωB97M-V": {"set_by": "the products' parting", "ΔH_kJ_per_mol": 253, "log10_of_the_prefactor_of_exp(−ΔH/RT)_per_s": 19.0}}, "300 °C": {"log10_of_the_rate_per_s": {"ωB97M-V": -4.2, "PBE0-D3(BJ)": -4.5, "r²SCAN-D4": -5.5, "ωB97M(2)": -5.8, "CCSD(T)": -5.5}, "spread_across_methods_in_powers_of_ten": 1.7, "in_ωB97M-V": {"set_by": "the products' parting", "ΔH_kJ_per_mol": 253, "log10_of_the_prefactor_of_exp(−ΔH/RT)_per_s": 18.8}}, "400 °C": {"log10_of_the_rate_per_s": {"ωB97M-V": -0.8, "PBE0-D3(BJ)": -1.1, "r²SCAN-D4": -1.9, "ωB97M(2)": -2.2, "CCSD(T)": -1.9}, "spread_across_methods_in_powers_of_ten": 1.4, "in_ωB97M-V": {"set_by": "the products' parting", "ΔH_kJ_per_mol": 251, "log10_of_the_prefactor_of_exp(−ΔH/RT)_per_s": 18.7}}}, "species": [{"species": "MoCl(NH2)4", "name": "tetraamidochloromolybdenum", "formula": "H8ClMoN4", "spin": "doublet", "⟨S²⟩_in_ωB97M-V": 0.757, "starts_relaxed": {"by the learned potential": 32, "by DFT, until clearly higher": 2}, "in_PBE0-D3(BJ)": {"bonds_to_the_centre": [{"ligand": "Cl", "count": 1, "distances_Å": {"Mo–Cl": 2.374}, "bond_order": 0.65, "relaxed_force_constant_N_per_m": 140, "ligand's_intrinsic_charge_e": -0.5}, {"ligand": "NH2", "count": 3, "distances_Å": {"Mo–N": 1.946}, "bond_order": 1.0, "relaxed_force_constant_N_per_m": 299, "ligand's_intrinsic_charge_e": -0.27}, {"ligand": "NH2", "count": 1, "distances_Å": {"Mo–N": 1.903}, "bond_order": 1.11, "relaxed_force_constant_N_per_m": 399, "ligand's_intrinsic_charge_e": -0.19}], "angles_degrees": {"Cl–Mo–N": [85, 103, 149], "N–Mo–N": [86, 108, 144]}, "centre's_charge_e": {"intrinsic": 1.51, "Bader": 2.32}, "centre's_intrinsic_spin_population": 1.03, "dipole_moment_D": 3.89, "highest_filled_level_eV": -6.49, "orbital_gap_eV": 4.2, "zero_point_energy_kJ_per_mol": 273.9, "entropy_at_298_K_J_per_mol_K": 412, "strongest_harmonic_infrared_bands_[cm⁻¹,km/mol]": [[459, 127], [575, 150], [731, 149], [746, 114], [3585, 103]], "atoms_Å": "Mo 0.000 0.000 0.000; Cl -1.824 -0.544 -1.419; N 1.044 0.012 -1.642; H 0.602 -0.240 -2.516; H 1.833 0.620 -1.812; N 1.274 1.322 0.643; H 1.089 1.983 1.383; H 2.146 1.547 0.187; N -1.323 0.998 1.020; H -1.130 1.857 1.518; H -2.294 0.967 0.742; N 0.342 -1.635 0.911; H 1.025 -2.309 0.601; H -0.050 -1.858 1.812"}}, {"species": "MoCl(NH2)3", "name": "triamidochloromolybdenum", "formula": "H6ClMoN3", "spin": "triplet", "⟨S²⟩_in_ωB97M-V": 2.01, "spins_tried": ["singlet", "triplet"], "electronic_energies_of_other_low_spins_over_this_one_kJ_per_mol": {"singlet": {"ωB97M-V": 9.4, "PBE0-D3(BJ)": 17.6, "r²SCAN-D4": 27.1, "ωB97M(2)": 0.5}}, "starts_relaxed": {"by the learned potential": 66, "by DFT, until clearly higher": 5}, "in_PBE0-D3(BJ)": {"bonds_to_the_centre": [{"ligand": "Cl", "count": 1, "distances_Å": {"Mo–Cl": 2.326}, "bond_order": 0.77, "relaxed_force_constant_N_per_m": 188, "ligand's_intrinsic_charge_e": -0.47}, {"ligand": "NH2", "count": 1, "distances_Å": {"Mo–N": 1.938}, "bond_order": 1.03, "relaxed_force_constant_N_per_m": 345, "ligand's_intrinsic_charge_e": -0.3}, {"ligand": "NH2", "count": 2, "distances_Å": {"Mo–N": 1.926}, "bond_order": 1.07, "relaxed_force_constant_N_per_m": 355, "ligand's_intrinsic_charge_e": -0.27}], "angles_degrees": {"Cl–Mo–N": [94, 127], "N–Mo–N": [110, 120]}, "centre's_charge_e": {"intrinsic": 1.32, "Bader": 1.99}, "centre's_intrinsic_spin_population": 1.88, "dipole_moment_D": 3.56, "highest_filled_level_eV": -5.56, "orbital_gap_eV": 3.87, "zero_point_energy_kJ_per_mol": 203.1, "entropy_at_298_K_J_per_mol_K": 391, "strongest_harmonic_infrared_bands_[cm⁻¹,km/mol]": [[471, 181], [512, 110], [699, 171], [705, 116], [3544, 110]], "atoms_Å": "Mo 0.000 0.000 0.000; Cl 1.376 1.071 1.540; N -1.527 0.745 -0.932; H -1.451 1.342 -1.745; H -2.442 0.847 -0.515; N -0.568 -1.360 1.240; H -0.198 -1.377 2.181; H -0.940 -2.262 0.980; N 1.431 -0.363 -1.236; H 2.379 -0.089 -1.015; H 1.419 -1.083 -1.945"}}, {"species": "NH2", "name": "aminyl radical", "formula": "H2N", "smiles": "[NH2]", "spin": "doublet", "⟨S²⟩_in_ωB97M-V": 0.753}], "notes_on_the_results": {"doubts": ["In ωB97M-V the singlet of MoCl(NH2)3 is only 9 kJ/mol higher, which is too little to be sure of its spin."]}, "run_times": ["search over shapes, conformers and spins, with the learned potential OrbMol-v2, 3 runs (3 to 14 atoms): 13 to 120 s each on 4 vCPUs (AMD EPYC).", "PBE0-D3(BJ) relaxations and vibrations, in the DFT code (14 atoms): 369 s on 8 vCPUs (AMD EPYC).", "single points in four functionals, with PBE0's charges and bond orders, in the DFT code (14 atoms): 108 s on 8 vCPUs (AMD EPYC).", "PBE0-D3(BJ) relaxations and vibrations, in the DFT code, 2 runs (3 to 11 atoms): 11 to 1,133 s each on 4 vCPUs (AMD EPYC).", "single points in four functionals, with PBE0's charges and bond orders, in the DFT code, 3 runs (3 to 11 atoms): 13 to 200 s each on 4 vCPUs (AMD EPYC).", "PBE0 single points without and with spin–orbit coupling, in the DFT code, 3 runs (3 to 14 atoms): 6 to 104 s each on 4 vCPUs (AMD EPYC).", "CCSD(T) in a triple-zeta basis, and MP2 in a quadruple-zeta one, in the DFT code, 2 runs (11 to 14 atoms): 280 to 1,125 s each on 16 vCPUs (AMD EPYC).", "CCSD(T) in a triple-zeta basis, and MP2 in a quadruple-zeta one, in the DFT code (3 atoms): 6 s on 4 vCPUs (AMD EPYC).", "PBE0-D3(BJ) single points of the two unrelaxed fragments, in the DFT code (11 atoms): 12 s on 4 vCPUs (AMD EPYC)."]}